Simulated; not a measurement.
{"material": "amorphous C₅₁H₃₁Si₁₈ at 1.798 g/cm³", "nominal_atomic_percent": {"C": 51.0, "H": 31.0, "Si": 18.0}, "how_its_cells_were_made": "Learned potentials (NEPs) cooled 6 melts of about 129 atoms (starting temperature 3400 to 4000 K) at 7.4 to 32 K/ps, at the stated density. Of several coolings of each, the amorphous one of lowest energy was annealed by the learned potential PET-MAD. The amorphous ones were 3 from NEP89 and 3 from the NEP fitted to PBEsol. VASP, in r²SCAN+rVV10 without spin, then relaxed each glass's atoms at 0 K. Springs hindered gas molecules from forming while it was hot. The density is an input. So fast a quench leaves far more dangling bonds than a real film has, and the composition may really crystallise or unmix.", "cell": "Number 4 of 5. One cell's values scatter about the glass's.", "atoms_in_the_cell": {"C": 66, "H": 40, "Si": 24}, "structure": {"method": "A learned potential's quench, last relaxed in r²SCAN+rVV10 by our DFT code.", "cubic_cell_side_angstrom": 11.165, "positions_angstrom": {"C": [[6.14, 7.48, 0.76], [5.37, 9.89, 2.28], [10.45, 9.61, 5.12], [4.35, 9.88, 4.48], [7.08, 8.78, 9.17], [1.9, 0.25, 5.31], [9.87, 5.02, 4.3], [8.12, 0.82, 2.66], [2.35, 9.77, 2.58], [5.16, 1.01, 3.3], [2.54, 7.34, 5.85], [9.35, 0.6, 10.96], [6.67, 10.72, 0.37], [0.52, 2.9, 9.04], [3.32, 10.91, 2.31], [1.04, 0.53, 10.45], [10.95, 7.25, 4.58], [7.7, 8.21, 6.33], [10.63, 2.91, 10.2], [7.16, 8.34, 1.49], [7.88, 10.12, 9.04], [4.48, 2.04, 8.94], [10.17, 1.36, 5.06], [1.82, 8.61, 5.59], [4.95, 8.48, 4.47], [4.32, 9.14, 1.35], [6.63, 6.71, 3.93], [6.01, 8.07, 3.74], [7.77, 9.63, 0.9], [5.58, 6.54, 6.83], [7.11, 3.4, 3.94], [5.22, 0.75, 9.16], [2.75, 11.02, 6.53], [0.12, 0.81, 2.08], [4.68, 9.03, 7.14], [10.58, 8.94, 2.65], [2.01, 9.45, 9.42], [7.98, 5.1, 6.45], [10.34, 6.46, 2.4], [6.53, 9.02, 2.75], [0.21, 8.38, 5.51], [8.5, 1.46, 8.06], [9.85, 9.86, 3.68], [7.62, 2.69, 10.96], [11.04, 0.02, 7.72], [3.99, 10.58, 0.97], [10.73, 7.53, 3.21], [3.51, 1.84, 7.8], [10.49, 6.02, 5.08], [3.19, 10.41, 8.82], [2.68, 0.54, 7.92], [4.59, 10.73, 3.26], [11.03, 8.2, 7.09], [6.29, 0.39, 6.5], [9.91, 5.24, 2.91], [2.56, 8.16, 8.81], [2.14, 6.29, 6.6], [7.13, 1.01, 5.63], [10.37, 8.92, 10.34], [5.01, 8.36, 0.24], [5.28, 1.29, 1.79], [4.59, 10.71, 9.35], [2.28, 9.58, 6.81], [3.07, 8.52, 1.99], [5.46, 11.03, 1.23], [3.34, 9.13, 7.83]], "H": [[9.5, 4.5, 2.23], [7.66, 7.98, 9.65], [7.29, 4.59, 7.13], [6.21, 3.83, 4.4], [0.13, 3.44, 8.17], [6.61, 6.93, 11.1], [10.27, 8.48, 9.35], [10.48, 3.93, 10.58], [7.2, 3.84, 2.94], [5.93, 5.91, 3.66], [6.62, 2.91, 10.58], [8.85, 5.38, 7.05], [6.07, 2.01, 1.56], [9.93, 8.78, 1.79], [5.77, 6.72, 1.46], [3.17, 7.52, 9.45], [2.85, 2.71, 7.7], [1.42, 3.44, 9.35], [7.99, 7.7, 1.81], [10.35, 8.07, 11.03], [3.3, 7.75, 2.72], [10.77, 2.27, 4.95], [2.12, 1.22, 4.85], [10.53, 5.89, 6.15], [4.1, 1.81, 6.87], [3.42, 10.83, 0.08], [5.16, 2.87, 8.73], [7.51, 6.58, 3.3], [4.27, 7.75, 10.88], [2.88, 0.74, 2.4], [7.97, 3.57, 0.34], [4.43, 1.67, 3.79], [3.95, 2.28, 9.87], [0.96, 1.35, 2.55], [10.23, 6.63, 1.33], [2.03, 0.75, 10.86], [5.35, 5.58, 7.29], [2.47, 8.05, 1.2], [2.83, 5.46, 6.78], [4.39, 1.75, 1.35]], "Si": [[0.81, 9.86, 10.74], [0.06, 0.06, 5.8], [8.69, 1.88, 6.21], [7.12, 6.59, 5.77], [8.9, 10.04, 10.63], [4.4, 7.61, 5.96], [6.34, 8.19, 7.56], [9.88, 0.64, 3.33], [8.1, 10.09, 2.8], [2.47, 9.86, 4.39], [4.68, 10.6, 6.15], [5.82, 9.61, 10.26], [6.9, 0.47, 8.34], [0.79, 9.63, 7.91], [0.71, 10.09, 1.87], [1.01, 1.09, 8.7], [6.88, 1.51, 3.87], [10.93, 1.36, 0.27], [8.52, 3.94, 5.14], [8.99, 2.05, 9.79], [1.06, 7.01, 7.91], [7.83, 1.04, 0.75], [9.23, 10.86, 7.89], [9.21, 9.07, 6.46]]}}, "density": {"method": "It's an input.", "g_per_cm3": 1.8}, "pressure": {"method": "The static pressure at that density, in r²SCAN+rVV10 by our DFT code.", "known_error": "It was within 1.5 GPa of VASP's in 19 films. It depends on the quench, and isn't a prediction of a deposited film's stress.", "gpa": 1.9}, "thermal_conductivity": {"method": "Calculated by the harmonic theory of Allen and Feldman, in r²SCAN+rVV10 without spin, by our plane-wave PAW DFT code. That relaxed the cell's atoms again at its volume, to 0.003 eV/Å, and found its force constants by perturbation theory, at 500 eV and the k-point (¼, ¼, ¼). They were interpolated to 4×4×4 wavevectors. The long-ranged forces of the Born charges are left out in this cell, where the filled and empty levels at that k-point, which may be a defect's, lie within 0.5 eV, and the levels there are smeared by 0.05 eV. A mode's diffusivity sums its couplings to the others by the heat flux, and we gave that sum's delta function a Gaussian's standard deviation of 2 meV, which is four spacings of the lower half of the modes. The modes have Bose–Einstein statistics, and the structure is frozen at every temperature. Anharmonicity, the long free paths of sound waves, any electrons' heat and a film's interfaces are left out.", "known_error": "It failed its check, and can read far too low. For 17 films of silicon nitride, silicon and carbon at room temperature, it gave a median 0.7 of the measured value, and 0.4 to 1.0 for eight in ten. It told them apart no better than one constant does. Hydrogenated silicon came out at a third of the measured value, and a bulk diamond-like carbon at under a tenth. Three carbon films read 0.8 to 1.5 at room temperature, and 0.4 to 0.9 at 100 K.", "cautions": ["Some of these results are doubtful; see the notes after them."], "at_300_k_w_per_m_k": 0.579, "along_x_y_and_z_at_300_k_w_per_m_k": [0.74, 0.256, 0.741], "by_temperature_w_per_m_k": {"100 K": 0.27, "150 K": 0.386, "200 K": 0.471, "250 K": 0.533, "300 K": 0.579, "400 K": 0.639, "500 K": 0.674, "600 K": 0.696}, "notes_on_the_results": {"cautions": ["In this cell, halving or doubling the Gaussian changes the value at 100 K by 20%."]}}, "notes_on_the_results": {"remarks": ["At this density 1 of the 6 melts ended with a large hole, or with no network that runs through the cell in all three directions, and is left out."]}, "run_times": ["r²SCAN+rVV10 relaxation, perturbation theory and Allen–Feldman sums in our DFT code (130 atoms): 768 s on 16 vCPUs (AMD EPYC)."]}